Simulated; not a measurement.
{"material": "amorphous Y₀.₆B₀.₄O₁.₅ on Si", "family": "amorphous insulators on silicon, germanium and other cubic channels", "design": {"channel": "Si", "host": "Y", "guest": "B", "share": 0.4, "nitrogen": 0}, "what": "one cell of amorphous Y₀.₆B₀.₄O₁.₅", "formula": "Y26B18O66", "method": "Quenched from the melt with the learned potential PET-MAD, which also gave the vibrations, and relaxed with its cell in r²SCAN (our DFT code). The gap with vibrations is from one snapshot, so its difference from the gap at rest is noisy. A gap is at Γ. It passes over one filled level for every 20 anions, and up to as many empty ones that are spread over fewer than ten atoms. The optical permittivity is from r²SCAN in VASP.", "check_against_measurements": {"summary": "This method failed its check, against internal photoemission from one group on 12 channels and photoemission from seven groups on silicon. Between channels, a change in the insulator's conduction edge over the channel's valence edge was 0.68 eV off (root mean square), where 0.5 was allowed and predicting no change gives 0.70. A change of insulator was 0.69 eV off for electrons, against 0.64, and 0.87 for holes, against 0.92. Without silica, both were about twice as far off as predicting no change. Against internal photoemission, the conduction edges of insulators other than silica lay 0.5 eV too low on silicon, on average, and 0.5 eV too high on germanium. Barriers for holes were 0.7 eV too high on average, and Al₂O₃'s and HfO₂'s on silicon 0.9 to 2.3 eV too high. Nine of the alloy channels weren't compared, SiGe among them. The channel's gap, which the barrier for electrons subtracts, is unchecked, as are the density, the permittivity and the bonds.", "properties": {}}, "caveats": ["By our own rule, a cell is partly crystallised if its cations' strongest Bragg peak is over half a perfect crystal's. Glassy ones have 0.15 to 0.4 of it, and some lie between.", "The hybrid's gaps of these glasses can miss those of real films by about 2 eV either way. Silica's is 9.9 eV against a measured 8.9 (Afanas'ev and Stesmans, 2000)."], "quench_ps": 15.3, "partly_crystallised": false, "density_g_cm3": 4.342, "optical_permittivity_zz": 3.384, "gap_ev": {"r2scan": 4.772, "hse06": 5.825, "dielectric_dependent_pbe0": 6.996, "dielectric_dependent_pbe0_with_vibrations": 6.558}, "cations": {"B": {"anions_around": 3.167, "median_bond_angstrom": 1.387}, "Y": {"anions_around": 6.962, "median_bond_angstrom": 2.332}}, "largest_force_left_ev_angstrom": 0.03, "structure_from_learned_potential": {"lattice_angstrom": [[11.102, 0.0, 0.0], [0.0, 11.102, 0.0], [0.0, 0.0, 11.102]], "sites_fractional": [["O", 0.363, 0.8621, 0.9198], ["B", 0.1745, 0.6312, 0.0641], ["O", 0.8672, 0.7451, 0.1171], ["O", 0.6676, 0.5756, 0.6736], ["B", 0.0237, 0.1353, 0.979], ["O", 0.7173, 0.3909, 0.4777], ["B", 0.2495, 0.4463, 0.7351], ["O", 0.5958, 0.6328, 0.3345], ["O", 0.462, 0.0651, 0.4581], ["Y", 0.3074, 0.7644, 0.2762], ["O", 0.2043, 0.9042, 0.1874], ["Y", 0.3818, 0.5211, 0.9834], ["O", 0.5793, 0.3436, 0.801], ["Y", 0.3819, 0.2482, 0.2956], ["O", 0.481, 0.7994, 0.1762], ["O", 0.0094, 0.161, 0.4251], ["O", 0.6147, 0.77, 0.5015], ["Y", 0.7949, 0.5067, 0.821], ["B", 0.6318, 0.7377, 0.3837], ["O", 0.1132, 0.7283, 0.3726], ["O", 0.2187, 0.325, 0.7181], ["B", 0.8249, 0.9312, 0.7563], ["B", 0.8002, 0.8964, 0.348], ["O", 0.0165, 0.2512, 0.0143], ["Y", 0.7069, 0.1221, 0.2446], ["O", 0.4962, 0.882, 0.6941], ["O", 0.5555, 0.5024, 0.0967], ["O", 0.9552, 0.4705, 0.9307], ["B", 0.3548, 0.0088, 0.4232], ["Y", 0.8089, 0.6879, 0.578], ["O", 0.2568, 0.1621, 0.9209], ["O", 0.2701, 0.614, 0.1379], ["Y", 0.5, 0.6767, 0.6577], ["O", 0.3379, 0.1079, 0.6395], ["O", 0.7946, 0.5381, 0.2119], ["Y", 0.8498, 0.9431, 0.0462], ["O", 0.3569, 0.4658, 0.789], ["Y", 0.6402, 0.428, 0.2963], ["O", 0.749, 0.9974, 0.4207], ["Y", 0.6619, 0.6874, 0.1431], ["O", 0.9343, 0.5642, 0.4727], ["Y", 0.1047, 0.0654, 0.2695], ["Y", 0.5564, 0.9201, 0.8823], ["O", 0.8167, 0.1478, 0.6284], ["O", 0.269, 0.0895, 0.3845], ["O", 0.9118, 0.6447, 0.7345], ["O", 0.992, 0.795, 0.9561], ["Y", 0.2315, 0.9771, 0.0097], ["Y", 0.0429, 0.3318, 0.8313], ["O", 0.1763, 0.2842, 0.2629], ["O", 0.2994, 0.1418, 0.1253], ["O", 0.3903, 0.2697, 0.5104], ["O", 0.3008, 0.7431, 0.7478], ["Y", 0.1739, 0.2129, 0.5486], ["Y", 0.9319, 0.0081, 0.5305], ["O", 0.3381, 0.8902, 0.4463], ["O", 0.1614, 0.5289, 0.706], ["O", 0.0899, 0.9344, 0.4305], ["O", 0.018, 0.1148, 0.8544], ["O", 0.7611, 0.971, 0.8536], ["O", 0.7725, 0.1221, 0.0585], ["O", 0.701, 0.811, 0.3057], ["Y", 0.1353, 0.5767, 0.5119], ["B", 0.5505, 0.9008, 0.1548], ["O", 0.0377, 0.0426, 0.059], ["O", 0.6431, 0.876, 0.0628], ["B", 0.3699, 0.76, 0.85], ["Y", 0.4042, 0.239, 0.801], ["B", 0.3999, 0.5225, 0.4273], ["O", 0.544, 0.1707, 0.6258], ["O", 0.5671, 0.255, 0.255], ["O", 0.8178, 0.2916, 0.268], ["O", 0.0297, 0.4458, 0.2678], ["O", 0.7176, 0.381, 0.0095], ["O", 0.466, 0.6845, 0.8708], ["B", 0.1192, 0.3744, 0.3178], ["Y", 0.5752, 0.3764, 0.6043], ["B", 0.0568, 0.0125, 0.7725], ["Y", 0.2703, 0.9217, 0.6544], ["O", 0.1326, 0.3893, 0.4439], ["O", 0.4323, 0.4424, 0.3408], ["O", 0.3511, 0.3273, 0.0151], ["Y", 0.6909, 0.2069, 0.9009], ["O", 0.8359, 0.2976, 0.7856], ["O", 0.6925, 0.5886, 0.9649], ["O", 0.8753, 0.8161, 0.4236], ["O", 0.1179, 0.7807, 0.5802], ["O", 0.9754, 0.2987, 0.6321], ["B", 0.1038, 0.8179, 0.4591], ["B", 0.8726, 0.2428, 0.6781], ["B", 0.6528, 0.4852, 0.0213], ["Y", 0.6159, 0.9841, 0.5677], ["O", 0.9478, 0.9369, 0.7421], ["O", 0.4528, 0.5229, 0.5411], ["O", 0.523, 0.1048, 0.8902], ["O", 0.86, 0.9554, 0.2467], ["O", 0.7683, 0.8812, 0.6589], ["O", 0.3092, 0.6064, 0.413], ["B", 0.9714, 0.7287, 0.054], ["B", 0.3009, 0.2146, 0.0261], ["O", 0.1931, 0.6214, 0.944], ["O", 0.5431, 0.0076, 0.2052], ["B", 0.433, 0.1595, 0.5601], ["Y", 0.0847, 0.7163, 0.7952], ["Y", 0.9055, 0.3496, 0.4353], ["Y", 0.9389, 0.6524, 0.2929], ["O", 0.0971, 0.0599, 0.6572], ["Y", 0.9011, 0.3883, 0.1138], ["O", 0.147, 0.9317, 0.82], ["O", 0.0587, 0.6567, 0.1118]]}, "structure_after_r2scan": {"lattice_angstrom": [[11.135, 0.111, 0.058], [0.111, 10.894, 0.03], [0.058, 0.03, 11.232]], "sites_fractional": [["O", 0.3687, 0.8544, 0.9126], ["B", 0.1784, 0.6348, 0.0675], ["O", 0.8692, 0.7467, 0.1205], ["O", 0.6725, 0.58, 0.6787], ["B", 0.0239, 0.1329, 0.9764], ["O", 0.7239, 0.3944, 0.4776], ["B", 0.2345, 0.4373, 0.7425], ["O", 0.5818, 0.6463, 0.3365], ["O", 0.4681, 0.0582, 0.4611], ["Y", 0.3141, 0.7527, 0.2803], ["O", 0.2043, 0.8864, 0.1823], ["Y", 0.3831, 0.511, 0.9908], ["O", 0.5556, 0.3476, 0.8191], ["Y", 0.3834, 0.2449, 0.2785], ["O", 0.4773, 0.812, 0.1748], ["O", 0.0098, 0.1592, 0.4209], ["O", 0.6219, 0.7734, 0.5053], ["Y", 0.8021, 0.5286, 0.829], ["B", 0.6289, 0.7468, 0.3869], ["O", 0.1191, 0.722, 0.3753], ["O", 0.2062, 0.3197, 0.7041], ["B", 0.8312, 0.9235, 0.7563], ["B", 0.7996, 0.9021, 0.3483], ["O", 0.0132, 0.2514, 0.0084], ["Y", 0.7086, 0.1259, 0.2447], ["O", 0.5043, 0.8842, 0.6923], ["O", 0.5585, 0.5124, 0.0976], ["O", 0.9603, 0.4724, 0.924], ["B", 0.367, 0.9979, 0.4186], ["Y", 0.8118, 0.6904, 0.5744], ["O", 0.2616, 0.1688, 0.9262], ["O", 0.2697, 0.6057, 0.143], ["Y", 0.4999, 0.6806, 0.645], ["O", 0.3368, 0.1067, 0.6326], ["O", 0.7919, 0.5435, 0.2199], ["Y", 0.8499, 0.9456, 0.0465], ["O", 0.3266, 0.4412, 0.8181], ["Y", 0.6364, 0.4347, 0.3048], ["O", 0.7511, 0.0048, 0.4231], ["Y", 0.6616, 0.6972, 0.1508], ["O", 0.937, 0.5652, 0.4722], ["Y", 0.1162, 0.06, 0.2636], ["Y", 0.5624, 0.908, 0.8793], ["O", 0.8, 0.1452, 0.632], ["O", 0.2826, 0.0728, 0.3677], ["O", 0.9147, 0.6551, 0.731], ["O", 0.9894, 0.7923, 0.9559], ["Y", 0.2329, 0.9645, 0.0076], ["Y", 0.0343, 0.326, 0.8212], ["O", 0.1751, 0.2781, 0.2649], ["O", 0.2853, 0.123, 0.1272], ["O", 0.3652, 0.2584, 0.4845], ["O", 0.3053, 0.7399, 0.74], ["Y", 0.175, 0.2087, 0.5351], ["Y", 0.9341, 0.0079, 0.5289], ["O", 0.349, 0.8778, 0.448], ["O", 0.1537, 0.5294, 0.7134], ["O", 0.0957, 0.9339, 0.4289], ["O", 0.016, 0.1125, 0.8526], ["O", 0.7671, 0.9527, 0.8563], ["O", 0.7728, 0.1298, 0.057], ["O", 0.6982, 0.8196, 0.3101], ["Y", 0.1355, 0.5733, 0.5191], ["B", 0.5454, 0.9147, 0.1534], ["O", 0.0398, 0.0388, 0.0555], ["O", 0.6415, 0.8871, 0.0664], ["B", 0.3729, 0.7505, 0.8427], ["Y", 0.3985, 0.2303, 0.7917], ["B", 0.4064, 0.5133, 0.4407], ["O", 0.5305, 0.1933, 0.6148], ["O", 0.5708, 0.2638, 0.2518], ["O", 0.8196, 0.2933, 0.2656], ["O", 0.0279, 0.4446, 0.263], ["O", 0.7223, 0.3947, 0.0045], ["O", 0.4665, 0.6687, 0.8584], ["B", 0.1177, 0.3731, 0.3151], ["Y", 0.608, 0.3831, 0.6286], ["B", 0.0584, 0.0102, 0.7695], ["Y", 0.2712, 0.9197, 0.6483], ["O", 0.1275, 0.3906, 0.4392], ["O", 0.431, 0.4453, 0.343], ["O", 0.3508, 0.3193, 0.0568], ["Y", 0.6799, 0.2167, 0.9086], ["O", 0.8089, 0.3125, 0.772], ["O", 0.696, 0.6083, 0.9718], ["O", 0.8779, 0.819, 0.4198], ["O", 0.119, 0.7804, 0.5794], ["O", 0.9604, 0.294, 0.6296], ["B", 0.1091, 0.8151, 0.4586], ["B", 0.8547, 0.2458, 0.6737], ["B", 0.6561, 0.5001, 0.0226], ["Y", 0.624, 0.0015, 0.577], ["O", 0.9535, 0.9323, 0.7404], ["O", 0.4696, 0.5016, 0.5483], ["O", 0.528, 0.0972, 0.8779], ["O", 0.8549, 0.9591, 0.2449], ["O", 0.7757, 0.8841, 0.6554], ["O", 0.3189, 0.6059, 0.4427], ["B", 0.9721, 0.7274, 0.0553], ["B", 0.2976, 0.209, 0.0374], ["O", 0.203, 0.6388, 0.9494], ["O", 0.5365, 0.0238, 0.2033], ["B", 0.4247, 0.1638, 0.5466], ["Y", 0.0874, 0.7194, 0.7965], ["Y", 0.908, 0.3509, 0.4299], ["Y", 0.9436, 0.6526, 0.2931], ["O", 0.0973, 0.0592, 0.6551], ["Y", 0.8996, 0.3883, 0.1133], ["O", 0.1512, 0.9303, 0.8175], ["O", 0.0598, 0.6538, 0.112]]}, "run_times": ["r²SCAN and HSE06 on the channel's crystal in our DFT code (8 atoms): 26 s on 16 vCPUs (Intel Xeon).", "melt, quench and vibrations of the glass with PET-MAD, 6 runs (110 atoms): 1,364 to 1,529 s each on 4 vCPUs (Intel Xeon).", "r²SCAN relaxation of the glass in our DFT code, 6 runs (110 atoms): 277 to 984 s each on 16 vCPUs (AMD EPYC, Intel Xeon).", "levels of the glass in our DFT code, once with HSE06 and twice with dielectric-dependent PBE0, 6 runs (110 atoms): 266 to 336 s each on 16 vCPUs (AMD EPYC).", "melt and quench of the insulator on the channel with PET-MAD, 10 runs (224 atoms): 528 to 1,653 s each on 16 vCPUs (AMD EPYC, Intel Xeon).", "r²SCAN relaxation of the stack in our DFT code, 10 runs (224 atoms): 111 to 186 s each on 16 vCPUs (AMD EPYC, Intel Xeon)."]}